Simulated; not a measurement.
{"material": "amorphous SiO₂/largely crystalline HfO₂ with an oxide layer of 75% Ti and 25% Ce", "family": "dipole layers between amorphous silica and largely crystalline hafnia", "design": {"dopant": "Ti", "codopant": "Ce", "share": 25}, "added_cations_1e14_per_cm2": {"Ce": 1.81, "Ti": 5.44}, "method": "Learned potentials made this structure. NEP89 quenched the two films, and PET-MAD relaxed them, and then, with every mass set to 25 u, melted the middle of the stack at 5000 K, held it at 3200 K for 4.5 ps, cooled it to 1400 K in 9 ps and then to 100 K, and relaxed it. r²SCAN at 500 eV (PAW, Γ point, dipole correction) then relaxed it for up to 12 steps, towards 0.12 eV/Å. Atoms tagged 0 stayed where the potentials put them, and those tagged 2 moved as one body. The undoped stacks' and crystalline oxides' values were calculated beforehand in the DFT code, with the same PAW files. A threshold shift is the vacuum step of a blank, which is the same stack with a layer of HfO₂, less this stack's.", "check_against_measurements": "This method missed its check: for six elements, differences between mean shifts were 0.32 V off, where 0.25 was allowed and predicting no change gives 0.44. That supports a large change's direction, and not its size. The other quantities are unchecked. No measured shift was compared for Ce. Measured with Ti alone, in other stacks: about +0.25 V for 1 nm of its oxide (Maeng et al., Applied Physics Letters 96, 082905, 2010).", "limits": "There is no silicon channel, gate metal or fixed charge, and the layer was put at the interface by hand. The potentials have no explicit long-range electrostatics. PET-MAD's energies favour large dipoles more than r²SCAN's do, so it probably exaggerates differences between layers. The slab's free faces can set its gap. The melt's height is fixed by an assumed volume for each oxide, which the added thickness mostly repeats.", "note": "This is one small glass. Its step scatters from glass to glass by 0.6 to 1.2 V, depending on the layer, so only the mean of many is a prediction. A state's shares are as the DFT code divides it among the atoms, and another division would give other shares.", "zero_of_the_shifts": "The blank only adds HfO₂ to HfO₂, which should shift nothing, yet its vacuum step lies 0.26 ± 0.05 V from that of the stack with no layer, for an unknown cause. So the zero of these shifts is unsure by about that much, and those from the blank were mostly more negative than the measured ones.", "threshold_shift_of_all_cells_V": {"mean": -0.278, "standard_error": 0.061, "cells": 122, "mean_from_the_stack_with_no_layer": -0.015}, "r2SCAN": {"vacuum_step_hafnia_less_silica_eV": -1.882, "slab_gap_eV": 1.691, "highest_filled_state_shares": {"Si": 0.03, "O": 0.93, "Hf": 0.0, "Ti": 0.0, "Ce": 0.03}, "lowest_empty_state_shares": {"Si": 0.0, "O": 0.03, "Hf": 0.0, "Ti": 0.0, "Ce": 0.96}, "threshold_shift_V": 0.342, "largest_force_left_eV_per_angstrom": 0.072, "dopants": {"Ce": {"effective_coordination_number": 4.83, "oxygen_bond_angstrom": 2.202, "share_of_its_oxygens_on_Si": 0.4, "share_of_its_oxygens_on_Hf": 0.3}, "Ti": {"effective_coordination_number": 4.12, "oxygen_bond_angstrom": 1.858, "share_of_its_oxygens_on_Si": 0.3, "share_of_its_oxygens_on_Hf": 0.43}}, "Si_O_Si_bridges": 41, "oxygens_on_one_Si": 14, "O_O_bonds": 0}, "structure_from_the_learned_potentials": {"cell_angstrom": [10.5, 10.5, 30.0], "elements": "Si O Si O O O O Si Si Si O Si Si O O O O O Si O O O Si Si O O Si O O Si Si O Si O O O O O Si O O Si O O O O O Si Si O O O O Si Si O O O O O O Si Si O O O O Si O Si O O O Hf Hf O Hf Hf O Hf Hf O O O O O O O O O Hf Hf Hf O O O O O O O Hf Hf Hf Hf O O O O Hf O O O Hf O O Hf O O O O O Hf O O O O O Hf O O O O Hf O Hf Hf Hf Hf O O O O O Hf O Ti Ti Ti Ce Ti O O O O Ti O O Ti O O O O O O O O O Ce", "tags": "111110010000110110011101010101100001001110000101001011000001110010111011222111211211211111222111121211121212111112122212112122121112111112111221111111111111111111111111", "positions_angstrom": [[6.208, 6.172, 9.963], [0.874, 7.109, 13.634], [3.788, 9.323, 13.958], [4.577, 2.899, 13.284], [7.36, 0.301, 10.354], [4.228, 0.771, 6.37], [3.615, 0.023, 8.725], [0.272, 6.155, 10.497], [8.544, 1.323, 6.486], [1.654, 8.799, 6.99], [7.317, 7.693, 6.467], [6.32, 3.353, 6.522], [8.375, 7.362, 12.042], [5.749, 2.113, 10.668], [10.498, 6.438, 8.911], [5.904, 4.57, 9.883], [10.416, 4.762, 11.278], [3.289, 8.769, 6.821], [4.272, 9.977, 7.34], [7.048, 6.787, 11.23], [0.657, 9.396, 12.365], [8.046, 3.788, 13.759], [1.027, 1.058, 6.201], [5.393, 3.092, 9.477], [3.034, 5.487, 8.387], [3.783, 2.926, 9.772], [7.544, 6.204, 7.11], [9.74, 7.184, 11.187], [8.376, 9.32, 8.35], [5.319, 1.58, 13.921], [7.029, 1.522, 11.389], [3.107, 3.1, 7.496], [0.102, 6.146, 7.332], [7.594, 2.522, 5.937], [7.888, 10.376, 6.07], [9.686, 0.958, 12.647], [9.104, 5.886, 6.803], [1.35, 9.315, 8.532], [2.295, 2.648, 10.341], [9.81, 10.378, 10.256], [2.256, 9.11, 14.73], [2.081, 4.222, 8.031], [1.308, 1.248, 7.807], [0.946, 4.78, 7.024], [2.177, 1.953, 5.423], [9.203, 8.262, 15.316], [8.712, 1.345, 8.13], [0.402, 1.058, 16.265], [7.343, 9.203, 7.07], [6.665, 4.953, 6.53], [6.57, 1.181, 12.915], [1.139, 9.95, 5.943], [4.219, 0.363, 13.823], [3.3, 6.057, 9.968], [8.544, 0.18, 9.254], [5.803, 9.532, 7.462], [6.145, 2.661, 8.001], [0.892, 7.412, 6.682], [7.179, 6.339, 8.689], [0.73, 7.057, 16.486], [1.392, 3.604, 9.374], [9.742, 10.029, 11.874], [2.012, 0.276, 8.918], [4.918, 3.121, 5.685], [1.994, 2.998, 11.91], [10.025, 1.533, 5.841], [1.871, 1.08, 10.293], [1.617, 8.486, 13.255], [3.676, 5.075, 11.238], [3.613, 2.255, 6.196], [4.719, 6.887, 9.831], [1.872, 6.632, 10.542], [2.118, 9.711, 22.728], [9.124, 8.04, 23.858], [0.385, 5.603, 22.25], [0.366, 6.41, 20.192], [9.121, 2.73, 21.67], [0.327, 0.516, 19.565], [9.134, 4.614, 22.755], [3.97, 5.666, 18.413], [5.639, 8.165, 20.242], [7.375, 6.795, 23.986], [7.27, 4.121, 16.527], [7.252, 1.124, 21.446], [5.622, 1.648, 23.432], [3.814, 9.086, 20.461], [7.439, 9.088, 20.466], [3.845, 6.412, 20.325], [5.611, 7.157, 18.532], [3.636, 9.266, 16.91], [3.865, 0.312, 23.265], [7.366, 0.312, 23.277], [5.622, 8.048, 23.852], [1.963, 9.862, 18.731], [3.888, 3.704, 21.187], [0.628, 4.034, 16.983], [2.113, 1.903, 19.575], [3.877, 9.234, 24.568], [9.105, 7.34, 18.219], [9.125, 1.644, 23.448], [2.213, 2.79, 17.628], [5.764, 2.675, 17.338], [3.954, 0.501, 19.412], [3.885, 5.606, 22.248], [5.636, 9.911, 18.919], [2.124, 1.648, 23.43], [7.474, 6.4, 20.244], [2.113, 7.141, 22.051], [7.346, 5.724, 18.18], [3.878, 1.152, 21.399], [9.236, 9.872, 18.823], [5.677, 1.885, 19.592], [2.136, 2.73, 21.624], [5.635, 4.62, 22.745], [9.139, 1.686, 19.93], [0.364, 0.31, 23.275], [5.615, 7.14, 22.046], [3.874, 6.793, 23.989], [4.01, 6.54, 16.528], [0.37, 9.23, 24.577], [0.176, 1.685, 17.818], [7.431, 0.58, 19.403], [7.364, 9.233, 24.577], [1.882, 1.591, 15.987], [2.134, 4.618, 22.747], [0.375, 6.789, 23.995], [7.39, 3.698, 21.215], [7.39, 5.604, 22.248], [0.374, 3.703, 21.22], [7.612, 1.908, 17.774], [5.678, 4.525, 18.524], [5.624, 9.713, 22.716], [9.137, 3.28, 16.873], [9.356, 5.203, 15.573], [0.492, 5.728, 18.132], [9.124, 8.01, 20.164], [5.641, 2.7, 21.598], [2.121, 8.043, 23.857], [7.084, 6.729, 16.451], [2.24, 4.67, 18.716], [0.527, 1.168, 21.485], [9.128, 7.137, 22.05], [9.118, 9.707, 22.731], [2.087, 8.067, 20.218], [7.511, 9.636, 16.921], [9.084, 8.905, 17.026], [10.118, 6.793, 14.948], [2.001, 8.774, 17.022], [9.742, 3.081, 12.528], [3.338, 4.032, 12.651], [8.498, 8.996, 12.256], [3.983, 1.644, 17.746], [3.135, 8.597, 12.62], [3.883, 3.948, 16.728], [4.117, 5.171, 15.342], [2.206, 7.298, 18.366], [9.129, 4.709, 18.423], [7.56, 5.177, 14.694], [8.416, 6.544, 13.481], [2.814, 4.994, 14.085], [0.308, 9.928, 16.536], [8.212, 2.626, 11.226], [5.719, 1.898, 15.455], [5.008, 8.483, 14.553], [0.356, 9.067, 20.576], [9.731, 1.859, 15.492], [5.69, 5.248, 14.52], [5.693, 8.381, 16.552]]}, "structure_after_r2SCAN": {"cell_angstrom": [10.5, 10.5, 30.0], "elements": "Si O Si O O O O Si Si Si O Si Si O O O O O Si O O O Si Si O O Si O O Si Si O Si O O O O O Si O O Si O O O O O Si Si O O O O Si Si O O O O O O Si Si O O O O Si O Si O O O Hf Hf O Hf Hf O Hf Hf O O O O O O O O O Hf Hf Hf O O O O O O O Hf Hf Hf Hf O O O O Hf O O O Hf O O Hf O O O O O Hf O O O O O Hf O O O O Hf O Hf Hf Hf Hf O O O O O Hf O Ti Ti Ti Ce Ti O O O O Ti O O Ti O O O O O O O O O Ce", "tags": "111110010000110110011101010101100001001110000101001011000001110010111011222111211211211111222111121211121212111112122212112122121112111112111221111111111111111111111111", "positions_angstrom": [[6.245, 6.242, 9.971], [1.36, 7.38, 13.31], [4.156, 9.726, 13.575], [4.885, 3.29, 13.165], [7.424, 0.382, 10.381], [4.228, 0.771, 6.37], [3.615, 0.023, 8.725], [0.406, 6.381, 10.47], [8.544, 1.323, 6.486], [1.654, 8.799, 6.99], [7.317, 7.693, 6.467], [6.32, 3.353, 6.522], [8.491, 7.604, 11.879], [5.884, 2.221, 10.678], [10.498, 6.438, 8.911], [5.91, 4.642, 9.93], [10.68, 5.049, 11.365], [3.289, 8.769, 6.821], [4.272, 9.977, 7.34], [7.141, 6.942, 11.174], [0.822, 9.654, 12.237], [8.28, 4.082, 13.595], [1.027, 1.058, 6.201], [5.448, 3.152, 9.481], [3.034, 5.487, 8.387], [3.851, 2.933, 9.794], [7.544, 6.204, 7.11], [9.855, 7.462, 11.036], [8.376, 9.32, 8.35], [5.642, 1.978, 13.79], [7.243, 1.714, 11.308], [3.107, 3.1, 7.496], [0.102, 6.146, 7.332], [7.594, 2.522, 5.937], [7.888, 10.376, 6.07], [9.769, 1.112, 12.562], [9.104, 5.886, 6.803], [1.35, 9.315, 8.532], [2.364, 2.653, 10.342], [9.882, 10.468, 10.17], [2.688, 9.411, 14.423], [2.081, 4.222, 8.031], [1.308, 1.248, 7.807], [0.946, 4.78, 7.024], [2.177, 1.953, 5.423], [9.771, 8.711, 14.906], [8.712, 1.345, 8.13], [1.0, 1.648, 15.814], [7.343, 9.203, 7.07], [6.665, 4.953, 6.53], [6.897, 1.475, 12.875], [1.139, 9.95, 5.943], [4.515, 0.781, 13.668], [3.333, 6.174, 9.884], [8.544, 0.18, 9.254], [5.803, 9.532, 7.462], [6.145, 2.661, 8.001], [0.892, 7.412, 6.682], [7.179, 6.339, 8.689], [1.216, 7.5, 16.117], [1.432, 3.603, 9.398], [9.858, 10.204, 11.791], [2.012, 0.276, 8.918], [4.918, 3.121, 5.685], [2.102, 3.008, 11.928], [10.025, 1.533, 5.841], [1.916, 1.097, 10.295], [1.962, 8.831, 12.959], [3.607, 5.169, 11.15], [3.613, 2.255, 6.196], [4.77, 6.966, 9.803], [1.979, 6.923, 10.404], [2.73, 10.394, 22.305], [9.736, 8.722, 23.435], [0.997, 6.286, 21.827], [0.96, 7.075, 19.784], [9.739, 3.4, 21.248], [0.916, 1.143, 19.152], [9.746, 5.296, 22.332], [4.552, 6.281, 18.01], [6.238, 8.806, 19.785], [7.987, 7.477, 23.563], [7.768, 4.657, 16.273], [7.872, 1.811, 21.031], [6.235, 2.33, 23.009], [4.4, 9.729, 20.043], [8.042, 9.729, 20.078], [4.46, 7.092, 19.897], [6.203, 7.811, 18.052], [4.237, 9.797, 16.444], [4.478, 0.994, 22.842], [7.979, 0.994, 22.854], [6.234, 8.73, 23.429], [2.549, 10.475, 18.28], [4.496, 4.38, 20.775], [1.194, 4.602, 16.651], [2.661, 2.528, 19.18], [4.489, 9.916, 24.145], [9.625, 7.962, 17.792], [9.737, 2.326, 23.025], [2.787, 3.387, 17.246], [6.323, 3.246, 17.063], [4.555, 1.124, 19.042], [4.497, 6.289, 21.825], [6.25, 10.574, 18.557], [2.736, 2.33, 23.007], [8.051, 7.067, 19.826], [2.726, 7.823, 21.628], [7.907, 6.318, 17.812], [4.487, 1.835, 20.986], [9.805, 10.496, 18.384], [6.281, 2.542, 19.178], [2.739, 3.405, 21.208], [6.247, 5.303, 22.322], [9.758, 2.348, 19.499], [0.976, 0.992, 22.852], [6.227, 7.822, 21.623], [4.487, 7.475, 23.566], [4.512, 7.088, 16.107], [0.982, 9.912, 24.154], [0.744, 2.243, 17.364], [8.051, 1.198, 19.024], [7.976, 9.915, 24.154], [2.476, 2.21, 15.562], [2.746, 5.3, 22.324], [0.987, 7.471, 23.572], [8.004, 4.376, 20.799], [8.002, 6.286, 21.825], [0.985, 4.386, 20.797], [8.203, 2.44, 17.367], [6.24, 5.164, 18.228], [6.236, 10.395, 22.293], [9.713, 3.837, 16.523], [9.852, 5.532, 15.182], [1.074, 6.289, 17.78], [9.713, 8.664, 19.722], [6.254, 3.389, 21.189], [2.733, 8.726, 23.434], [7.625, 7.182, 15.994], [2.835, 5.275, 18.35], [1.114, 1.842, 21.068], [9.74, 7.819, 21.627], [9.73, 10.39, 22.308], [2.677, 8.717, 19.778], [8.054, 10.122, 16.418], [9.663, 9.486, 16.556], [10.592, 7.149, 14.622], [2.594, 9.34, 16.59], [9.923, 3.248, 12.452], [3.412, 4.156, 12.59], [8.587, 9.212, 12.17], [4.514, 2.23, 17.398], [3.413, 9.107, 12.232], [4.482, 4.529, 16.435], [4.53, 5.662, 14.972], [2.781, 7.908, 17.937], [9.691, 5.313, 18.039], [7.91, 5.562, 14.458], [8.718, 6.855, 13.313], [3.058, 5.267, 13.964], [0.876, 10.519, 16.057], [8.424, 2.789, 11.047], [6.142, 2.325, 15.273], [5.419, 8.854, 14.023], [0.948, 9.728, 20.153], [10.35, 2.489, 15.03], [6.079, 5.737, 14.137], [6.273, 8.861, 15.978]]}, "run_times": ["melt and quench of 2 cells with the learned potential PET-MAD, 64 runs (168 atoms): 2,931 to 5,860 s each on 4 vCPUs (AMD EPYC).", "r²SCAN relaxation, 128 runs (168 atoms): 215 to 11,271 s each on 16 vCPUs (AMD EPYC, Intel Xeon).", "HSE06 single point, 4 runs (168 atoms): 455 to 694 s each on 16 vCPUs (AMD EPYC)."]}